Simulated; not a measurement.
{"formula": "Na2LiBiI6", "space_group": "R3", "property": "Bader charges", "method": {"name": "r²SCAN+rVV10, with Bader's analysis of the density", "program": "our DFT code", "known_error": "In our tests on over 100 crystals, our DFT code's and VASP's mean charges of an element differed by 0.01 e in the median, and by about 0.3 e at most, in perchlorates, where our DFT code's match a calculation with all the electrons."}, "notes": ["A Bader charge is not an oxidation state: in a salt it's usually smaller, and in an alloy it also counts how the atoms share the space.", "Our own script averages the atoms' charges, and gives any maximum of the density on a bond between two like atoms of a non-metal or metalloid to those atoms.", "The values leave out spin–orbit coupling.", "The remaining notes are on the crystal's structure and ground state.", "Without spin–orbit coupling, the gap in r²SCAN+rVV10 of a compound of Pb, Bi or Po can be far wider than the real one, as it is in PbTe and Bi₂Te₃.", "With spin–orbit coupling a gap in r²SCAN+rVV10 is usually too narrow, so it needn't be nearer the real one than the gap without."], "values": {"mean_charges_e": {"Na": 0.86, "Li": 0.91, "Bi": 1.2, "I": -0.64}, "mean_basin_volumes_Å3": {"Na": 9.8, "Li": 4.4, "Bi": 24.3, "I": 52.8}}, "structure": {"cell": {"a": 7.609, "c": 22.117}, "sites": [["Na", "3a", 0, 0, 0], ["Na", "3a", 0, 0, 0.4967], ["Li", "3a", 0, 0, 0.6664], ["Bi", "3a", 0, 0, 0.3238], ["I", "9b", 0.0038, 0.3318, 0.5812], ["I", "9b", -0.0029, 0.6484, 0.0749]], "relaxed_in": "r²SCAN+rVV10", "starting_structure": "a calculated one from the Alexandria database"}, "ground_state": {"method": "r²SCAN+rVV10", "program": "our DFT code", "energy_above_hull_meV_per_atom": 19, "magnetic_order": "none"}, "run_times": {"this_property": ["Our DFT code, r²SCAN+rVV10 single point with Bader charges (10 atoms, 100 k-points): 74 s on 4 vCPUs (Intel Xeon)."]}}